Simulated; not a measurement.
{"formula": "Y2Ti2O7", "space_group": "C2/m", "property": "band gap under pressure", "method": {"name": "r²SCAN, from cells of slightly less and more volume with the shape and atoms relaxed, at 0 K", "program": "dft", "known_error": "In our tests of r²SCAN on nine mostly stiff crystals without moments, the gap's dE/d ln V was on average 1.0 eV from the measured one and its dE/dP 7 meV per GPa, though a soft crystal's error per GPa can be many times that."}, "notes": ["The remaining notes are on the crystal's structure and ground state.", "In a wide-gap oxide of Ti, V, Nb, Ta, Mo or W, the gap in r²SCAN is typically 0 to 15% below the measured edge of absorption, by our tests."], "caution": "Some of these results are doubtful; see the notes after them.", "structure": {"cell": {"a": 6.768, "b": 9.361, "c": 5.218, "beta": 101.17}, "sites": [["Y", "4g", 0, 0.3098, 0], ["Ti", "4i", 0.2449, 0, 0.4027], ["O", "2c", 0, 0, 0.5], ["O", "4i", 0.4219, 0, 0.7226], ["O", "8j", 0.2337, 0.1626, 0.2082]], "relaxed_in": "r²SCAN", "starting_structure": "a calculated one from the Alexandria database"}, "values": {"gap_slope_with_pressure_meV_per_GPa": null, "gap_slope_with_log_volume_eV": null, "least_direct_gap_slope_with_log_volume_eV": -3.26, "hydrostatic_bulk_modulus_GPa": 125}, "measured": ["Measured on Y2Ti2O7 (Fd-3m): bulk modulus 204 GPa (high-pressure X-ray diffraction).", "Measured on Y2Ti2O7 (Fd-3m): bulk modulus 170.7 GPa (single crystal, resonant ultrasound spectroscopy)."], "ground_state": {"method": "r²SCAN", "program": "dft", "energy_above_hull_meV_per_atom": 43, "band_gap_eV": 4.39, "magnetic_order": "none"}, "notes_on_the_results": {"notes": ["With 2% less and more volume (steps of 0.02 in ln V), and the shape and atoms relaxed, the pressure changes by +2.53 and −2.47 GPa, which is a bulk modulus of 125 GPa. Each 1% of volume changes a by 0.17%, b by 0.53% and c by 0.35%, and the angles too.", "The r²SCAN gap changes by +58 meV when squeezed and by −70 meV when stretched. Those make no single slope, as the bottom of the conduction bands moves to another k-point when squeezed. The squeezed side alone gives a dE/d ln V of −2.90 eV and the stretched side −3.51, and neither counts as a result.", "The least direct gap changes by +63 meV when squeezed and by −67 meV when stretched, so its dE/d ln V is −3.26 eV and its dE/dP is 26.0 meV per GPa.", "The remaining notes are on the crystal's structure and ground state.", "The crystal lies 43 meV per atom above another structure of this formula, one built by analogy with a form of Nd₂Ti₂O₇, in space group P2_1.", "Another structure of this formula, a measured one (COD 4030878) in space group Fd-3m, lies 34 meV per atom below the crystal."]}, "run_times": {"this_property": ["r²SCAN relaxation in a fixed cell, 9 runs (11 atoms, 240 k-points): from 8 s (2 steps) to 16 s (6 steps) on 16 vCPUs (AMD EPYC), summing to 1.9 min.", "r²SCAN single point with band energies, 3 runs (11 atoms): from 11 s (64 k-points, bands at 46 k-points) to 13 s (60 k-points, bands at 68 k-points) on 4 vCPUs (AMD EPYC), summing to 37 s.", "Together these used 33 vCPU-minutes."]}}